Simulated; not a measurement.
{"property": "binding energies and charge levels of a defect pair", "host": "bixbyite Y₂O₃", "formula": "Y2O3", "space_group": "Ia-3", "defect": "Ca on a site of Y next to Zr on a site of Y", "symbol": "Ca_Y–Zr_Y", "method": "The defects' values and the gaps are calculated by DFT, and not measured. The main ones are the hybrid HSE06's, with PBE0's and r²SCAN's beside them where those were obtained. The program is the DFT code, a plane-wave PAW code, at 420 eV, with one mean-value k-point in each supercell. In every functional the cell is held at r²SCAN's lattice, and the host's sites and the distances between them are r²SCAN's. At each charge r²SCAN relaxed many starts in the small cell (sites, bonds made or broken, spins and random moves), and the best of those in the main cell. HSE06 then relaxed the best few at the charges that might be stable, with further starts where a carrier might settle on one atom. PBE0, whose gap is wider, relaxed HSE06's lowest states again. Charged cells have Kumagai and Oba's correction (Phys. Rev. B 89, 195205), by our own code, with the static permittivity. Band edges are the perfect crystal's in the same functional, a hybrid's from a coarse mesh plus r²SCAN's change to a fine one, and they aren't shifted to the measured gap. As a check of the size, r²SCAN's lowest structures were relaxed again in the large cell. There is no spin–orbit coupling, dispersion term or vibrational energy. Each run's spin is collinear and fixed. Open shells with no net spin were tried only on dangling bonds in a covalent crystal, or where some moments had turned over by themselves. Holes on separate anions were mostly tried only with parallel spins, so their net spin is undecided.", "known_error": "Against 60 measured levels of pairs, most of them in Si and none a deep one in an oxide, this method's HSE06 missed by 0.09 eV on average and by at most 0.42, so close levels or spins may be in the wrong order, and 14 of the 60 came out metastable or at or beyond a band's edge. Against 18 measured binding energies HSE06 missed by 0.21 eV on average and by at most 0.74, nearly always binding too strongly. Other functionals' values weren't checked against measurements. Levels in wide-gap oxides and nitrides are probably less sure, since they move with the share of exact exchange. The large cell moved about 95% of r²SCAN's levels and bindings by 0.09 eV or less, though it tends to move a layered host's further. Searching 61 defects again, with three times the random moves, found a lower state in HSE06 for 5 of them, by 0.2 to 0.5 eV, and at 7 of 183 stable charges.", "definitions": "The two parts are nearest neighbours of their kinds of site, and an interstitial lies beside its partner or on an atom beside it. A binding energy is the separate parts' energy less the pair's, so it's positive where they attract. At a fixed charge the parts share it in the cheapest way that their counted states allow, which may leave a hole (h⁺) or an electron (e⁻) to the crystal. At a given Fermi level each has its own stable charge, and electrons come and go at that level. A neutral defect is the lowest of its neutral state and its charged ones with their carriers given to the crystal, at the band's edge or self-trapped. Each charge has the lowest sites, shape and spin that were found for it, so a level may join states on unlike sites. Levels are thermodynamic. Stable charges, structures and unlabelled values are HSE06's. A level at or just beyond an edge is of a localised state, and may lie inside the real gap, above all where HSE06's is too narrow. Another functional's values are for the same charges, from its own valence band, and may lie outside its own gap. They're left out where no such state was obtained in it, or its lowest isn't counted. A state isn't counted if a carrier has over 30% of its weight spread on the far half of the atoms, so shallow, hydrogen-like levels are missing, and such a donor or acceptor shows as charged across the gap. Nor is one in which the host breaks down at an extreme charge, by joining its anions with more holes than the parts bring or by further atoms leaving their sites, though most that have a milder charge's shape do count, as do most pairs with v_O at +2. Such states weren't searched in full. A state's energy is its cell's less the perfect cell's, with its electrons exchanged at the valence band's top and no reservoir for its atoms. Its nearest atoms are in Å from its middle. An atom's moment is the spin in its share of the cell, which can be a neighbour's dangling bond's. A small v is a vacancy.", "notes_with_values_in_HSE06_unless_they_name_another_method": ["Some of these results are doubtful; see the notes after them."], "band_gap_eV": {"HSE06": 5.66, "PBE0": 6.38, "r2SCAN": 4.68}, "binding_energies": {"at_fixed_charge": [{"reaction": "Ca_Y(0) + Zr_Y(+1) → Ca_Y–Zr_Y(+1)", "binding_eV": {"HSE06": 0.17, "PBE0": 0.17}}, {"reaction": "Ca_Y(-1) + Zr_Y(+1) → Ca_Y–Zr_Y(0)", "binding_eV": {"HSE06": 0.37, "PBE0": 0.37, "r2SCAN": 0.37, "r2SCAN_in_the_large_cell": 0.36}}, {"reaction": "Ca_Y(-1) + Zr_Y(0) → Ca_Y–Zr_Y(-1)", "binding_eV": {"HSE06": 0.07, "PBE0": 0.07, "r2SCAN": 0.07, "r2SCAN_in_the_large_cell": 0.07}}, {"reaction": "Ca_Y(-1) + Zr_Y(-1) → Ca_Y–Zr_Y(-2)", "binding_eV": {"HSE06": -0.18, "PBE0": -0.18, "r2SCAN": -0.16, "r2SCAN_in_the_large_cell": -0.16}}], "by_fermi_level_in_HSE06": [{"fermi_level": "the host's own trapped hole's", "reaction": "Ca_Y(+1) + Zr_Y(+1) + e⁻ → Ca_Y–Zr_Y(+1)", "doubt": "Undecided, since in HSE06 it would move by -0.8 eV with the rearranged states that aren't counted.", "binding_eV": {"HSE06": -0.08}}, {"fermi_level": "mid-gap", "reaction": "Ca_Y(-1) + Zr_Y(+1) → Ca_Y–Zr_Y(0)", "binding_eV": {"HSE06": 0.37}}, {"fermi_level": "the conduction band's bottom", "reaction": "Ca_Y(-1) + Zr_Y(-1) → Ca_Y–Zr_Y(-2)", "binding_eV": {"HSE06": -0.18}}], "between_neutral_defects_in_HSE06": {"binding_eV": {"HSE06": 4.89}, "with_their_carriers_in_the_crystal": []}}, "stable_charges_in_HSE06": [1, 0, -1, -2], "charge_transition_levels": [{"transition": "(+1/0)", "above_valence_band_eV": {"HSE06": 0.4, "PBE0": 0.78, "r2SCAN": -0.16, "r2SCAN_in_the_large_cell": -0.14}, "below_conduction_band_in_HSE06_eV": 5.26}, {"transition": "(0/-1)", "above_valence_band_eV": {"HSE06": 5.42, "PBE0": 5.81, "r2SCAN": 4.63, "r2SCAN_in_the_large_cell": 4.6}, "below_conduction_band_in_HSE06_eV": 0.24}, {"transition": "(-1/-2)", "above_valence_band_eV": {"HSE06": 5.57, "PBE0": 5.97, "r2SCAN": 4.83, "r2SCAN_in_the_large_cell": 4.82}, "below_conduction_band_in_HSE06_eV": 0.09}], "parts_alone": {"Ca_Y": {"stable_charges_in_HSE06": [1, 0, -1], "charge_transition_levels": [{"transition": "(+1/0)", "above_valence_band_eV": {"HSE06": 0.37, "PBE0": 0.75}, "below_conduction_band_in_HSE06_eV": 5.28}, {"transition": "(0/-1)", "above_valence_band_eV": {"HSE06": 0.6, "PBE0": 0.98}, "below_conduction_band_in_HSE06_eV": 5.06}]}, "Zr_Y": {"stable_charges_in_HSE06": [1, 0, -1], "charge_transition_levels": [{"transition": "(+1/0)", "above_valence_band_eV": {"HSE06": 5.12, "PBE0": 5.52, "r2SCAN": 4.32, "r2SCAN_in_the_large_cell": 4.31}, "below_conduction_band_in_HSE06_eV": 0.54}, {"transition": "(0/-1)", "above_valence_band_eV": {"HSE06": 5.32, "PBE0": 5.71, "r2SCAN": 4.61, "r2SCAN_in_the_large_cell": 4.58}, "below_conduction_band_in_HSE06_eV": 0.34}]}}, "states": [{"method": "HSE06", "charge": 1, "stable_for_fermi_levels_eV": [0.0, 0.4], "net_spin_μB": 1, "structure": "One Ca lies on a 6-fold site of Y, with 6 O at 2.34 to 2.50 Å. One Zr lies on a 6-fold site of Y, with 6 O at 2.07 to 2.22 Å. Those two atoms are 3.44 Å apart. Its largest moments, in μB, are 0.80 on O.", "energy_eV": {"HSE06": 1699.878}, "of_which_Kumagai_Oba_correction_eV": 0.06, "nearest_atoms": ["Ca -0.04 -1.32 -1.10", "Zr 0.04 1.32 1.10", "O -1.31 -0.11 0.47", "O 0.99 0.26 2.68", "O 1.34 2.85 0.40", "O -0.93 2.41 2.66", "O 1.46 0.15 -0.03", "O -1.37 2.55 -0.10", "O 1.14 -2.85 0.22", "O -1.07 0.19 -2.56", "O -1.47 -2.76 -2.29", "O 1.40 -2.40 -2.84"], "next_state_found": {"method": "HSE06", "higher_by_eV": {"HSE06": 0.05}, "net_spin_μB": 1, "structure": "One Ca lies on a 6-fold site of Y, with 6 O at 2.23 to 2.68 Å. One Zr lies on a 6-fold site of Y, with 6 O at 2.07 to 2.21 Å. Those two atoms are 3.43 Å apart. Its largest moments, in μB, are 0.81 on O."}}, {"method": "HSE06", "charge": 0, "stable_for_fermi_levels_eV": [0.4, 5.42], "net_spin_μB": 0, "structure": "One Ca lies on a 6-fold site of Y, with 6 O at 2.35 to 2.46 Å. One Zr lies on a 6-fold site of Y, with 6 O at 2.05 to 2.23 Å. Those two atoms are 3.50 Å apart.", "energy_eV": {"HSE06": 1700.279}, "of_which_Kumagai_Oba_correction_eV": 0, "nearest_atoms": ["Ca -0.01 -1.32 -1.15", "Zr 0.01 1.32 1.15", "O -1.34 -0.10 0.52", "O 0.95 0.26 2.72", "O -0.96 2.43 2.70", "O 1.31 2.87 0.44", "O 1.43 0.17 0.02", "O -1.40 2.57 -0.05", "O 1.41 -2.42 -2.67", "O -1.55 -2.73 -2.24", "O 1.10 -2.84 0.28", "O -1.11 0.23 -2.54"], "next_state_found": {"method": "HSE06", "higher_by_eV": {"HSE06": 0.07}, "net_spin_μB": 0, "structure": "One Zr lies on a 6-fold site of Y, with 6 O at 2.06 to 2.24 Å. One Ca lies on a 6-fold site of Y, with 6 O at 2.36 to 2.47 Å. Those two atoms are 4.01 Å apart."}}, {"method": "HSE06", "charge": -1, "stable_for_fermi_levels_eV": [5.42, 5.57], "net_spin_μB": 1, "structure": "One Zr lies on a 6-fold site of Y, with 6 O at 2.14 to 2.29 Å. One Ca lies on a 6-fold site of Y, with 6 O at 2.35 to 2.44 Å. Those two atoms are 3.57 Å apart. Its largest moments, in μB, are 0.23 on Zr.", "energy_eV": {"HSE06": 1705.701}, "of_which_Kumagai_Oba_correction_eV": 0.139, "nearest_atoms": ["Zr 1.16 -0.06 -1.35", "Ca -1.16 0.06 1.35", "O 2.66 1.09 -2.37", "O 2.69 -0.85 -0.07", "O 0.27 -1.27 -2.88", "O 0.00 -1.42 -0.15", "O 0.50 1.37 0.14", "O -0.10 1.44 -2.54", "O -2.58 1.15 -0.17", "O 0.24 -1.05 2.89", "O -2.28 1.59 2.79", "O -2.72 -1.37 2.47"], "next_state_found": {"method": "HSE06", "higher_by_eV": {"HSE06": 0.07}, "net_spin_μB": 1, "structure": "One Zr lies on a 6-fold site of Y, with 6 O at 2.07 to 2.22 Å. One Ca lies on a 6-fold site of Y, with 6 O at 2.35 to 2.46 Å. Those two atoms are 4.00 Å apart. No atom near it has a moment of 0.1 μB."}}, {"method": "HSE06", "charge": -2, "stable_for_fermi_levels_eV": [5.57, 5.66], "net_spin_μB": 0, "structure": "One Zr lies on a 6-fold site of Y, with 6 O at 2.13 to 2.44 Å. One Ca lies on a 6-fold site of Y, with 6 O at 2.35 to 2.42 Å. Those two atoms are 3.66 Å apart.", "energy_eV": {"HSE06": 1711.273}, "of_which_Kumagai_Oba_correction_eV": 0.488, "nearest_atoms": ["Zr 1.18 -0.12 -1.39", "Ca -1.18 0.12 1.39", "O 2.63 -0.77 0.04", "O 0.15 -1.25 -2.88", "O 2.61 1.19 -2.31", "O -0.04 -1.38 -0.12", "O -0.14 1.47 -2.50", "O -2.64 1.19 -0.13", "O 0.19 -1.00 2.95", "O 0.39 1.49 0.27", "O -2.33 1.64 2.84", "O -2.77 -1.32 2.52"], "next_state_found": {"method": "HSE06", "higher_by_eV": {"HSE06": 0.04}, "net_spin_μB": 0, "structure": "One Zr lies 0.38 Å from a 6-fold site of Y, with 6 O at 2.06 to 2.80 Å. One Ca lies on a 6-fold site of Y, with 6 O at 2.27 to 2.38 Å. Those two atoms are 3.49 Å apart."}}, {"method": "HSE06", "charge": -3, "stable_for_fermi_levels_eV": null, "net_spin_μB": 1, "structure": "One Ca lies on a 6-fold site of Y, with 6 O at 2.30 to 2.39 Å. One Zr lies 0.43 Å from a 6-fold site of Y, with 6 O at 2.07 to 2.88 Å. Those two atoms are 4.06 Å apart. No atom near it has a moment of 0.1 μB.", "energy_eV": {"HSE06": 1717.065}, "of_which_Kumagai_Oba_correction_eV": 1.031}, {"method": "HSE06", "charge": -4, "stable_for_fermi_levels_eV": null, "net_spin_μB": 0, "structure": "One Ca lies on a 6-fold site of Y, with 6 O at 2.30 to 2.39 Å. One Zr lies 0.44 Å from a 6-fold site of Y, with 5 O at 2.07 to 2.25 Å. Those two atoms are 4.07 Å apart.", "energy_eV": {"HSE06": 1723.194}, "of_which_Kumagai_Oba_correction_eV": 1.707}], "search": {"charges_tried": [-4, -3, -2, -1, 0, 1, 2], "r2SCAN_relaxations_in_the_small_cell": 342, "r2SCAN_relaxations_in_the_main_cell": 34, "HSE06_relaxations": 23}, "host_crystal": {"lattice": "relaxed in r²SCAN", "primitive_cell_Å": ["5.3046 5.3046 5.3046", "5.3046 -5.3046 -5.3046", "-5.3046 5.3046 -5.3046"], "atoms_Å": ["Y 0.0000 0.0000 0.0000", "Y 0.0000 5.3046 0.0000", "Y 0.0000 0.0000 -5.3046", "Y 5.3046 0.0000 0.0000", "Y -2.3069 5.3046 -2.6523", "Y 7.6115 0.0000 -2.6523", "Y 2.3069 0.0000 -2.6523", "Y 2.9977 5.3046 -2.6523", "Y 2.6523 2.9977 0.0000", "Y 2.6523 2.3069 -5.3046", "Y 7.9569 2.3069 0.0000", "Y -2.6523 2.9977 -5.3046", "Y 0.0000 2.6523 -7.6115", "Y 5.3046 2.6523 2.3069", "Y 5.3046 2.6523 -2.9977", "Y 0.0000 2.6523 -2.3069", "O 1.0434 1.4936 -3.9266", "O 4.2612 3.8110 -1.3780", "O -1.0434 3.8110 -3.9266", "O 6.3480 1.4936 -1.3780", "O 1.0434 9.1156 -1.3780", "O 4.2612 -3.8110 -3.9266", "O -1.0434 6.7981 -1.3780", "O 6.3480 -1.4936 -3.9266", "O 1.3780 6.3480 -3.8110", "O 3.9266 -1.0434 -1.4936", "O 1.3780 4.2612 -1.4936", "O 3.9266 1.0434 -3.8110", "O 3.9266 6.3480 3.8110", "O 1.3780 -1.0434 -9.1156", "O 3.9266 4.2612 1.4936", "O 1.3780 1.0434 -6.7981", "O 1.4936 6.6826 1.0434", "O 3.8110 -1.3780 -6.3480", "O 3.8110 6.6826 -1.0434", "O 1.4936 -1.3780 -4.2612", "O 3.8110 3.9266 -4.2612", "O 1.4936 1.3780 -1.0434", "O 1.4936 3.9266 -6.3480", "O 3.8110 1.3780 1.0434"], "static_permittivity_in_r2SCAN_xx_yy_zz": [12.8, 12.8, 12.8], "supercells": {"small": {"atoms": 80, "nearest_image_Å": 10.6}, "main": {"atoms": 160, "nearest_image_Å": 15, "matrix": [[-1, 1, 0], [0, -1, 1], [1, 2, 1]], "k_point": [-0.02, -0.23, -0.25]}, "large": {"atoms": 320, "nearest_image_Å": 18.4}}}, "notes_on_the_results": {"notes_with_values_in_HSE06_unless_they_name_another_method": ["Ca_Y(+1) has a state in which atoms of the host have joined or left their sites to take the further holes, which isn't counted. It would lie under the less positive charges for a Fermi level below 0.87 eV. The state that is given lies 0.76 eV above it.", "As the cell gives it, Zr_Y would also take the charge -2 within 0.3 eV of the conduction band. That isn't counted, as those electrons may be the host's own, and so may those of any level as near to that band.", "In HSE06 the host traps a hole by itself, 0.13 eV from the band's edge, so a further one that a defect holds no more than 0.05 eV deeper isn't counted."]}, "run_times": ["search of many r²SCAN relaxations, four at a time, in the small cell, 10 runs (80 atoms): 689 to 1,732 s each on 16 vCPUs (AMD EPYC, Intel Xeon).", "r²SCAN relaxation, in the main cell, 35 runs: 56 to 350 s each on 8 vCPUs (AMD EPYC, Intel Xeon).", "HSE06 band edges, in the primitive cell (40 atoms): 18 s on 32 vCPUs (AMD EPYC).", "r²SCAN band edges, in the primitive cell, 2 runs (40 atoms): 7 to 10 s each on 32 vCPUs (AMD EPYC).", "HSE06 relaxation, in the main cell, 24 runs: 6 to 43 s each on one H100.", "r²SCAN relaxation, in the large cell, 6 runs: 5 to 13 s each on one H100.", "PBE0 relaxation, in the main cell, 7 runs: 6 to 20 s each on one H100.", "PBE0 band edges, in the primitive cell (40 atoms): 13 s on 32 vCPUs (AMD EPYC)."]}